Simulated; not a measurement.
{"formula": "HoUSe4", "space_group": "C2/m", "property": "refractive index and optical absorption", "method": {"name": "r²SCAN+rVV10 by independent particles, moved to HSE06's gap, without excitons, local fields, phonons or spin–orbit coupling", "program": "our DFT code", "known_error": "We have no test on magnets or with 4f electrons held in the core, and in our tests on 54 other crystals with direct gaps over 1.2 eV, it missed the refractive index measured below the gap by 3% on average."}, "notes": ["Spin–orbit coupling, which is left out, splits a partly filled f shell, and may change the gap and this spectrum markedly.", "The onsets share the error of HSE06's gap. We have no test on such magnets, and in our tests on four magnetic dioxides of actinides HSE06 missed the measured gap by 0.3 eV on average.", "The remaining notes are on the crystal's structure and ground state.", "Ho is calculated as trivalent, with its 4f electrons held in the core, so their moment and levels are left out. Its PAW file is pslibrary's, regenerated with an added f projector that was set by agreement with VASP.", "A partly filled 5f shell has several states in r²SCAN, and a calculation can end in one that is up to 0.1 eV per atom above the lowest, with another gap and another ranking of the magnetic orders.", "The ground state's moments on uranium are the spins alone, without the orbital moments that spin–orbit coupling brings. The real moments on uranium, and their order, may be quite different, or they may vanish.", "r²SCAN puts the filled 5f levels of uranium too high and the empty ones too low, so the real gap may be much wider than r²SCAN's.", "With spin–orbit coupling a gap in r²SCAN+rVV10 is usually too narrow, so it needn't be nearer the real one than the gap without.", "The ground state's values with spin–orbit coupling are our DFT code's without it, plus the changes that VASP finds in r²SCAN, since our DFT code can't add it with our PAW files that hold 4f electrons in the core.", "r²SCAN+rVV10 can choose the wrong magnetic order, or give one to a crystal that really has none."], "caution": "Some of these results are doubtful; see the notes after them.", "structure": {"cell": {"a": 12.512, "b": 4.133, "c": 7.002, "beta": 101.07}, "sites": [["Ho", "2a", 0, 0, 0], ["U", "2d", 0, 0.5, 0.5], ["Se", "4i", 0.1228, 0, 0.3857], ["Se", "4i", 0.3776, 0, 0.1347]], "relaxed_in": "r²SCAN+rVV10", "starting_structure": "a calculated one from the Alexandria database"}, "values": {"refractive_index_at_long_wavelengths": 2.72, "electronic_permittivity": 7.4, "refractive_index_at_589_nm": 3.39, "refractive_index_at_589_nm_by_polarisation": {"at 4° from a": 2.96, "along b": 3.46, "nearly perpendicular to the ab plane": 3.71}, "birefringence_at_long_wavelengths": 0.37, "birefringence_at_589_nm": 0.752, "abbe_number": null, "onset_of_direct_absorption_at_1_per_μm_eV": 1.84, "onset_above_band_gap_eV": 0.15, "onset_of_direct_absorption_at_10_per_μm_eV": 2.28, "direct_absorption_at_589_nm_per_μm": 4.7, "efficiency_of_an_ideal_solar_cell_0.5_μm_thick_by_direct_absorption_percent": 23.6}, "ground_state": {"method": "r²SCAN+rVV10", "program": "our DFT code", "energy_above_hull_meV_per_atom": 62, "magnetic_order_without_4f_moments": "antiferromagnetic"}, "notes_on_the_results": {"notes": ["Every transition is moved up by 0.68 eV, which makes the least direct gap 1.74 eV, as in HSE06. The band gap in HSE06 is 1.70 eV, and without phonons nothing is absorbed between the two.", "The transition across r²SCAN+rVV10's least direct gap is forbidden or nearly so: its Kane energy 2|p|²/m is under 0.01 eV. The first transition at that point whose mean Kane energy is 1 eV or more lies 2.34 eV higher.", "Some polarisation reaches 1 per μm at 1.82 eV, and at 2.09 eV all of them do, a spread of 0.27 eV. The first polarisation lies at 9° from c and the last along b, 87° apart.", "Up to 9 eV, the mean ε₂, smoothed by 0.1 eV, has peaks of 7.6 at 4.2 eV, 8.1 at 4.9 eV, 6.3 at 6.9 eV and 7.0 at 8.0 eV.", "Light of 589 nm lies above the direct gap, so the index there is the real part of a complex one, which we haven't tested and which can change fast with the wavelength. The mean index rises by 0.1446 from 656 to 486 nm, for an Abbe number of 16.5, which doesn't count, since the crystal absorbs at or near those wavelengths.", "Sunlight (AM1.5G) offers 22.6 mA/cm² above the band gap of 1.70 eV, of which a film 500 nm thick on a mirror, with no reflection at its front, absorbs 18.4. With only the radiative loss of a perfect absorber with that gap, a film's efficiency would be 23.6%.", "In a magnet one shift for all transitions is crude, and those within an ion's own shell, which colour many such crystals, are missing. Local fields would lower the index and the absorption most for light polarised perpendicular to its layers. In our tests on four layered semiconductors, that index less the one within the layers was 0.2 to 0.6 too high, so a large birefringence may be half the real one, and a small one many times too small or of the wrong sign. With uranium, spin–orbit coupling could lower the edge by anything from almost nothing to about 1.2 eV, and no value from this spectrum is corrected for that. If p, d or f levels of uranium form a band edge, spin–orbit coupling mixes them, which can brighten a weak or forbidden transition, though not one that parity forbids, and can shrink the spread between polarisations. The 4f electrons of Ho are held in the core, so every transition from or to them is missing, and the real crystal can absorb light below these onsets. r²SCAN+rVV10 misplaces the f levels of uranium, so the transitions from or to them are unreliable.", "The remaining notes are on the crystal's structure and ground state.", "The ground state's band edges weren't searched for again with spin–orbit coupling, so its gap with that may be too wide."]}, "run_times": {"this_property": ["Our DFT code, HSE06 single point with band energies, 2 runs (12 atoms, 24 k-points, bands at 9 k-points, spin-polarised): 16 to 27 min each on 16 vCPUs (Intel Xeon).", "Our DFT code, PBEsol+U single point, 2 runs (12 atoms, 12 k-points, spin-polarised): 20 to 36 s each on 4 vCPUs (Intel Xeon).", "Our DFT code, PBEsol+U search for the lowest filling of the orbitals (12 atoms, 12 k-points, spin-polarised, light settings): 34 s on 4 vCPUs (Intel Xeon).", "Our DFT code, r²SCAN+rVV10 single point with independent-particle optics, 2 runs (12 atoms, 144 k-points, spin-polarised): 2.3 min (1 k-point for the optics, 54 empty bands) and 32 min (97 empty bands, k·p interpolation between the k-points) on 16 vCPUs (Intel Xeon).", "Together these used 21 vCPU-hours."]}}